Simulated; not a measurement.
{"series": "Loss of Me from GeMeₙCl₄₋ₙ as a radical, in the gas", "what_changes": "the number of Me ligands, n", "about": "These values are gathered from the members' own records, and the series may have further members that aren't given here. A pair of members is compared in the methods that have both. The methods disagree on it if two put it in opposite orders, each by more than any stated margin, and it's otherwise too close to tell if one is within that margin. Signs are counted likewise. A percentage is null where the mean size is within the margin. Agreement between methods doesn't show that they're right.", "quantities": [{"quantity": "the reaction's enthalpy at 298 K, in kJ/mol", "methods_and_checks": ["Single points, in Gaussian bases, on PBE0-D3(BJ) structures, with shared vibrational and spin–orbit terms. CCSD(T) is in a triple-zeta basis, with MP2's correction to quadruple zeta. A member may never have been made. The check that follows covers only the members that are marked as within it. On 36 measured main-group bond enthalpies (nearly all to H, halogens or alkyls, and none of them to Ga or In), ωB97M-V is off by a mean of 10 kJ/mol (3.1%), and passes the marks that were set beforehand."], "members": [{"member": "GeMeCl3", "note": "It's within the check.", "ωB97M-V": 328.4, "PBE0-D3(BJ)": 319.6, "r²SCAN-D4": 300.6, "ωB97M(2)": 339.4, "CCSD(T)": 336.8}, {"member": "GeMe2Cl2", "note": "It's within the check.", "ωB97M-V": 330.6, "PBE0-D3(BJ)": 322.1, "r²SCAN-D4": 303.3, "ωB97M(2)": 340.4, "CCSD(T)": 337.0}, {"member": "GeMe3Cl", "note": "It's within the check.", "ωB97M-V": 334.9, "PBE0-D3(BJ)": 326.6, "r²SCAN-D4": 308.8, "ωB97M(2)": 343.2, "CCSD(T)": 339.4}, {"member": "GeMe4", "note": "It's within the check.", "ωB97M-V": 337.6, "PBE0-D3(BJ)": 328.8, "r²SCAN-D4": 312.0, "ωB97M(2)": 344.4, "CCSD(T)": 340.0}], "agreement": {"margin": 4.0, "all methods": {"on_each_member's_sign": {"agree": 4, "disagree": 0}, "on_each_pair's_order": {"agree": 0, "disagree": 0, "too_close_to_tell": 6}}, "PBE0-D3(BJ) against ωB97M-V": {"on_each_member's_sign": {"agree": 4, "disagree": 0}, "on_each_pair's_order": {"agree": 4, "disagree": 0, "too_close_to_tell": 2}, "mean_difference": -8.6, "mean_absolute_difference_as_percent_of_the_mean_size": 2.6, "mean_absolute_difference_in_changes_between_members_as_percent_of_their_mean_size": 5.6}, "r²SCAN-D4 against ωB97M-V": {"on_each_member's_sign": {"agree": 4, "disagree": 0}, "on_each_pair's_order": {"agree": 4, "disagree": 0, "too_close_to_tell": 2}, "mean_difference": -26.7, "mean_absolute_difference_as_percent_of_the_mean_size": 8.0, "mean_absolute_difference_in_changes_between_members_as_percent_of_their_mean_size": 24.5}, "ωB97M(2) against ωB97M-V": {"on_each_member's_sign": {"agree": 4, "disagree": 0}, "on_each_pair's_order": {"agree": 1, "disagree": 0, "too_close_to_tell": 5}, "mean_difference": 8.97, "mean_absolute_difference_as_percent_of_the_mean_size": 2.7, "mean_absolute_difference_in_changes_between_members_as_percent_of_their_mean_size": 44.2}, "CCSD(T) against ωB97M-V": {"on_each_member's_sign": {"agree": 4, "disagree": 0}, "on_each_pair's_order": {"agree": 0, "disagree": 0, "too_close_to_tell": 6}, "mean_difference": 5.42, "mean_absolute_difference_as_percent_of_the_mean_size": 1.6, "mean_absolute_difference_in_changes_between_members_as_percent_of_their_mean_size": 62.4}}}, {"quantity": "the length of the bond that breaks, in Å", "methods_and_checks": ["Relaxed in PBE0-D3(BJ), in the DFT code. On 33 measured gas-phase bond lengths, PBE0-D3(BJ) is off by a mean of 0.009 Å (0.5%), and passes the marks that were set beforehand."], "members": [{"member": "GeMeCl3", "PBE0-D3(BJ)": 1.919}, {"member": "GeMe2Cl2", "PBE0-D3(BJ)": 1.927}, {"member": "GeMe3Cl", "PBE0-D3(BJ)": 1.938}, {"member": "GeMe4", "PBE0-D3(BJ)": 1.952}]}]}